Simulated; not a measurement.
{"formula": "Li2WO3(TeO3)", "space_group": "P2_1/c", "property": "the band gap as a Kohn–Sham gap plus an explicit derivative discontinuity", "method": {"name": "the GLLB-SC potential, starting from the crystal as relaxed in r²SCAN", "program": "GPAW 26.7.0", "run_in": "GLLB-SC", "in_general": "Kuisma and colleagues' potential (2010) models exact exchange, and jumps when an electron is added. It runs self-consistently on the ground state's structure, in any antiferromagnetic order, without spin–orbit coupling. Against measured gaps (Tran and Blaha's list, 2017), at measured cells, ours err by 0.35 eV without bias for 29 common s–p semiconductors. They average 0.8 eV too high for 19 wide-gap insulators, and 0.9 too low for four copper(I) compounds. GPAW gives the levels and the discontinuity, and our own scripts find the band edges. Any check in JDFTx uses pseudopotentials from an atomic solver of our own, since it can't read GPAW's files."}, "values": {"band_gap_in_GLLB-SC_in_eV": 5.47, "excess_of_the_least_direct_gap_over_the_band_gap_in_GLLB-SC_in_eV": 0}, "structure": {"cell": {"a": 5.39, "b": 12.977, "c": 8.507, "beta": 124.83}, "sites": [["Li", "4e", 0.0423, 0.0674, 0.2391], ["Li", "4e", 0.262, 0.1449, 0.0192], ["W", "4e", 0.4756, 0.0926, 0.7567], ["Te", "4e", 0.1805, 0.7041, 0.932], ["O", "4e", 0.1582, 0.0564, 0.7629], ["O", "4e", 0.1928, 0.6924, 0.7092], ["O", "4e", 0.2214, 0.2486, 0.6917], ["O", "4e", 0.3058, 0.0211, 0.1622], ["O", "4e", 0.314, 0.0928, 0.5087], ["O", "4e", 0.3299, 0.6569, 0.4678]], "relaxed_in": "r²SCAN", "starting_structure": "a measured one from the Crystallography Open Database"}, "notes_on_the_results": {"notes": ["Band gap in GLLB-SC, by GPAW, on the structure that r²SCAN gave: 5.47 eV, direct, at Γ.", "The Kohn–Sham levels lie 4.23 eV apart, and the derivative discontinuity raises the empty ones by 1.25 eV.", "Band gap in r²SCAN itself, by our DFT code in the ground state: 4.02 eV, indirect, from Γ to a point near k = (0.02, 0.06, −0.41). Here k is in the reciprocal axes of the conventional cell."]}, "run_times": {"this_calculation": ["GPAW, GLLB-SC ground state and band-edge search (40 atoms, 20 k-points): 29 min on 16 vCPUs (Intel Xeon)."]}}